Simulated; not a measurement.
{"formula": "LiPd2AgH2", "space_group": "Cmmm", "property": "orbital make-up of the electronic states", "method": {"name": "r²SCAN, with Löwdin's projections of the states", "program": "our DFT code", "known_error": "In our tests on 61 crystals, our DFT code and VASP agreed within 0.05 eV on a centre and 1 point on a share nine times in ten, but another choice of orbitals often changes a share by 10 to 60% of itself, and typically moves a centre by 0.1 eV, or by 0.3 for an early metal's d and 0.7 for a metal's p."}, "notes": ["Our DFT code projects the states on free atoms' orbitals, made orthogonal by Löwdin's method, and our own script averages over energy, so counts and shares are approximate.", "A shell's centre is the mean energy of the middle 80% of its filled states, over all its element's atoms, and its marks are the means around their 10% and 90% points. Its count includes its share of the bonds, so a formally empty shell has one too.", "Energies are from the Fermi level, and states are counted down to −12 eV. A shell may have gaps between its marks, so its centre is a mean and needn't be a level. Weight in a distant band can pull a mark far out, and the centre too.", "Densities of states are of both spins, and are converged to about 5%, except beside narrow peaks and in dips. Those at the Fermi level are averaged over about 0.1 eV, so beside a steep edge they take in its tail."], "caution": "Some of these results are doubtful; see the notes after them.", "structure": {"cell": {"a": 5.541, "b": 8.538, "c": 2.791}, "sites": [["Li", "2a", 0, 0, 0], ["Pd", "4f", 0.25, 0.25, 0.5], ["Ag", "2b", 0.5, 0, 0], ["H", "4i", 0, 0.2373, 0]], "relaxed_in": "r²SCAN", "starting_structure": "a calculated one, made by putting other elements into a structure from the Materials Project or the Crystallography Open Database and relaxing it with the learned potential PET-OMat"}, "values": {"filled_shells": {"Pd 4d": {"electrons_per_atom": 9.5, "centre_eV": -3.13, "lower_mark_eV": -5.6, "upper_mark_eV": -1.7}, "Ag 4d": {"electrons_per_atom": 9.9, "centre_eV": -4.78, "lower_mark_eV": -5.9, "upper_mark_eV": -2.9}, "H 1s": {"electrons_per_atom": 1.1, "centre_eV": -7.05, "lower_mark_eV": -8.8, "upper_mark_eV": -2.2}}, "states_at_the_fermi_level_per_eV_per_atom": 0.15, "mean_states_per_eV_per_atom_in_ranges_from_the_fermi_level": {"−1.5 to 0 eV": 0.21, "−0.3 to 0 eV": 0.14, "0 to 0.3 eV": 0.17, "0 to 1.5 eV": 0.19}, "shares_at_the_fermi_level_percent": {"Pd 4d": 28, "H 1s": 13, "Ag 4d": 4, "the rest": 56}, "states_at_the_fermi_level_per_eV_per_atom_of_its_element": {"Pd 4d": 0.12, "Ag 4d": 0.035, "H 1s": 0.057}}, "ground_state": {"method": "r²SCAN", "program": "our DFT code", "energy_above_hull_meV_per_atom": 42, "magnetic_order": "none"}, "notes_on_the_results": {"notes": ["Within 1.5 eV of the Fermi level the density of states, per eV and atom and averaged over about 0.1 eV, is highest (0.51) at the lower end of that range. Within 1.5 eV of the Fermi level it is lowest (0.14) at −0.25 eV.", "The rest of the states lies in shells that aren't named, such as most elements' outer s, or in no orbital, as between the atoms. At the Fermi level it is so large that the named shells are a poor description. Most metals' empty p shells aren't projected on, so their neighbours' counts and shares take in part of that weight."]}, "run_times": {"this_property": ["Our DFT code, r²SCAN single point with density of states (6 atoms, 832 k-points, 4,508-point k-mesh for the density of states): 12 s on 16 vCPUs (Intel Xeon)."]}}